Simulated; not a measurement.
{"property": "migration barrier of a dopant or an impurity", "host": "ZnTe", "host_structure": "zinc-blende", "guest": "Sn", "defect": "interstitial Sn", "charge": 2, "unpaired_electrons": 0, "choice_of_charge": "A rough first look in r²SCAN tried the charges +4, +2 and 0, and set aside +4, for which it had no lowest form that held its carriers. This one was taken as the lowest of the rest over part of the gap. It needn't be the stable one at a given Fermi level.", "definition": "The highest point of the lowest path that was found on which the guest can travel without end in at least one direction, counted from the defect's lowest form (a form is a relaxed local minimum), at a fixed charge and spin. As for diffusion in equilibrium, the path needn't pass through that form, though a guest that starts there has to get out of it first. The guest may take a host atom's site while that atom stays beside it (within 3.3 Å for the lowest form, unless the path has a lower one, and about 4.7 Å on the way, or 0.3 Å more in the larger cell). It leaves out the energy to form the defect, and any trapping at others.", "method": "Plane-wave PAW DFT in our DFT code, on the host's r²SCAN lattice, with the supercell fixed and all atoms free. Forms were relaxed from many starts and joined by climbing-image elastic bands, in r²SCAN at 420 eV, in 64 sites with 2×2×2 k-points. The search then went on from its low forms and hops in 128 sites with one mean-value k-point. In all it took 62 relaxations and 42 bands in r²SCAN. r²SCAN's barrier is from single points on the deciding structures, at 520 eV with 2×2×2 k-points. HSE06's adds to each of those the change from r²SCAN to HSE06 in the 64-site cell, where both relaxed the forms and the bands. HSE06 had no search of its own. The barrier has no spin polarisation. Single points at 420 eV, with the searches' k-points, then tested the lowest form and the highest saddle against r²SCAN's triplet and, if that lay under 2.5 eV above, against a start with opposite spins. Warnings about magnetism can come from those. A charged cell has a uniform background, and no correction, which would nearly cancel in a barrier. There is no zero-point, thermal, spin–orbit or added dispersion term.", "known_errors": "Against measured barriers of interstitials, r²SCAN missed 13 in covalent semiconductors, mostly silicon, by 0.11 eV on average (at worst 0.75 too low); 5 of H, Li and He in TiO₂, SnO₂ and In₂O₃ by 0.42 eV on average (at worst 1.15 too low); and 10 loosely measured ones, most in nitrides, by 0.43 eV on average (at worst 1.15 too low). HSE06 did about as well. None was of a halogen or in HfO₂, ZrO₂ or Al₂O₃, and a measured barrier can include trapping or be along a harder direction. The search can miss a lower form or path. A second one, with other random starts and twice the effort, moved 3 of 97 barriers by over 0.1 eV. VASP, on the same structures, came within 0.02 eV of 18 r²SCAN barriers of closed-shell defects in hosts with a gap, on average, and 0.11 at worst.", "migration_barrier_eV": {"r2SCAN": 0.99, "HSE06": 1.01}, "r2SCAN_barrier_is_for_travel": "in all three dimensions", "directions": {"about": "These are r²SCAN's as relaxed, and those by extent count from form A. Directions and planes are in the conventional cell, and stand for their equivalents, which together may span more dimensions than one path does. All but the lowest had a lighter search, and so are upper bounds.", "r2SCAN_barriers_by_extent_of_travel_eV": {"in all three dimensions": 1.04}}, "path": {"about": "Structures and energies here are r²SCAN's as relaxed, before the final single points, and energies count from form A. A letter stands for all of a form's copies by symmetry, and a hop may be taken either way. Up to five of the lowest forms are listed, with those on the path. Other atoms than those named may lie well off their sites. A hop's end can differ from its form's energy, since with few k-points the copies do, and since nearly alike structures count as one form.", "forms": {"A": {"r2SCAN_energy_eV": 0.0, "is": "Sn between the sites. Nearest to the guest are 4 Zn at 2.88 to 2.89 Å and 6 Te at 3.14 to 3.15 Å."}, "B": {"r2SCAN_energy_eV": 0.61, "is": "Sn 0.8 Å from a site of Zn, with a displaced Zn atom 2.6 Å from it. Nearest to the guest are 1 Zn at 2.59 Å, 3 Te at 2.86 to 2.87 Å and 1 Te at 3.12 Å."}, "C": {"r2SCAN_energy_eV": 0.74, "is": "Sn between the sites. Nearest to the guest are 4 Te at 2.88 to 2.89 Å and 6 Zn at 3.21 to 3.22 Å."}, "D": {"r2SCAN_energy_eV": 0.84, "is": "Sn 0.5 Å from a site of Zn, with a displaced Zn atom 3.3 Å from it. Nearest to the guest are 4 Te at 2.91 to 3.14 Å and 1 Zn at 3.33 Å."}, "E": {"r2SCAN_energy_eV": 1.11, "is": "Sn 0.5 Å from a site of Zn, with a displaced Zn atom 3.1 Å from it. Nearest to the guest are 4 Te at 2.86 to 2.99 Å and 1 Zn at 3.13 Å."}, "F": {"r2SCAN_energy_eV": 1.18, "is": "Sn 0.6 Å from a site of Zn, with a displaced Zn atom 3.1 Å from it. Nearest to the guest are 4 Te at 2.85 to 3.00 Å and 1 Zn at 3.14 Å."}}, "hops": [{"hop": 1, "between": ["A", "D"], "largest_moves": "Zn by 2.9 Å and Sn by 2.1 Å", "r2SCAN_energies_along_it_eV": [0.0, 0.09, 0.26, 0.56, 0.68, 0.7, 0.69, 0.81, 1.04, 0.96, 0.92], "is_the_highest": true}, {"hop": 2, "between": ["A", "D"], "largest_moves": "Zn by 2.9 Å and Sn by 2.9 Å", "r2SCAN_energies_along_it_eV": [0.0, 0.11, 0.27, 0.6, 0.69, 0.69, 0.78, 1.04, 0.92, 0.88, 0.84]}], "a_sequence_of_hops_that_repeats": [1, 2], "at_the_highest_saddle": "Nearest to the guest are 3 Te at 2.91 to 3.11 Å, 1 Te at 3.42 Å and 2 Zn at 3.60 to 3.62 Å."}, "r2SCAN_as_relaxed_by_sites_in_the_supercell_eV": {"64": 1.01, "128": 1.04, "64, for the larger cell's form and saddle": 1.01}, "structures": {"about": "The cells are the host's r²SCAN ones. The atoms are those within 4.5 Å of the guest, in Å from it, as r²SCAN relaxed them. The saddle needn't lie beside the lowest form.", "space_group": "F-43m (216)", "conventional_cell_ang": [[6.114, 0.0, 0.0], [0.0, 6.114, 0.0], [0.0, 0.0, 6.114]], "supercell_ang": [[0.0, 12.227, 12.227], [12.227, 0.0, 12.227], [12.227, 12.227, 0.0]], "lowest_form": ["Sn 0.00 0.00 0.00", "Zn -1.65 1.67 1.67", "Zn -1.65 -1.67 -1.67", "Zn 1.68 1.66 -1.66", "Zn 1.68 -1.66 1.67", "Te -3.14 0.00 0.00", "Te 0.01 -3.14 0.00", "Te 0.00 3.14 0.00", "Te 0.00 0.00 -3.14", "Te 0.00 0.00 3.14", "Te 3.15 0.00 0.00"], "highest_saddle": ["Sn 0.00 0.00 0.00", "Te 1.03 -1.11 2.48", "Te -2.48 -1.14 -1.01", "Te 1.21 2.62 -1.16", "Te -1.99 1.91 2.01", "Zn -0.73 -2.55 -2.44", "Zn 2.47 -2.54 0.75", "Zn 2.56 0.55 -2.52", "Zn -0.52 3.56 0.56", "Te 0.83 -0.91 -3.87", "Te 3.90 -0.91 -0.80", "Te 0.86 -3.95 -0.84"]}, "warnings_in_any_run_including_those_set_aside": {"cutoff_below_recommended": "The cutoff of 420 eV is below the recommended 500 eV.", "neb_end_point": "The last end point has a residual force of 0.0691 eV/Å, so the barrier from this end point is underestimated.", "lost_moment": "An atom or the cell lost its initial magnetic moment."}, "run_times": ["a first look at one charge, with several r²SCAN relaxations side by side, in our DFT code (65 atoms): 836 s on 16 vCPUs (AMD EPYC).", "a stretch of the search, which is many r²SCAN relaxations and elastic bands, in our DFT code, 5 runs (65 to 129 atoms): 5,696 to 6,447 s each on 16 vCPUs (AMD EPYC).", "r²SCAN single point, in our DFT code, 2 runs (65 atoms): 74 to 108 s each on 16 vCPUs (AMD EPYC).", "r²SCAN single point, at the higher cutoff and on the finer mesh, in our DFT code, 3 runs (129 atoms): 195 to 248 s each on 16 vCPUs (AMD EPYC).", "relaxations in r²SCAN and then in HSE06, in our DFT code (65 atoms): 349 s on 16 vCPUs (AMD EPYC).", "elastic bands in r²SCAN and then in HSE06, with their ends' relaxations, in our DFT code, 2 runs (65 atoms): 1,010 to 1,167 s each on 32 vCPUs (AMD EPYC).", "HSE06 single point, in our DFT code (65 atoms): 396 s on 16 vCPUs (AMD EPYC).", "r²SCAN single points that test a closed shell against spin-polarised states, in our DFT code (129 atoms): 455 s on 16 vCPUs (AMD EPYC).", "r²SCAN and HSE06 single points that test a closed shell against spin-polarised states, in our DFT code, 2 runs (65 atoms): 1,954 to 1,998 s each on 16 vCPUs (AMD EPYC)."]}